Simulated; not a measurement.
{"formula": "CuPdP2O7", "space_group": "C2/c", "property": "magnetic ground state among collinear orders", "method": {"name": "r²SCAN+U (U = 3 eV on Cu)", "program": "dft", "known_error": "It can choose the wrong order, or give one to a crystal that really has none, and on three antiferromagnets of divalent Cu in our tests, r²SCAN with a U made the strongest coupling 1.3 to 1.9 times the measured one. Its competing phases and elements may have used one too. Put on one zero, their energies agreed within 0.13 meV per atom in nine of ten, but about one magnetic run in fifty ended in another state."}, "notes": ["The moments are spins alone, and a site's is that within a sphere whose radius is about 0.4 of its atom's shortest bond.", "A label such as O2 counts that element's sites, in the structure's order.", "In our tests on ten oxides and oxychlorides of divalent Cu, the gap in r²SCAN with a U missed measured ones by 0.4 eV on average, and was from 1.0 too narrow to 0.4 too wide.", "Where Cu is beyond divalent, the gap and the moments can be false: r²SCAN with a U gave both to LaCuO₃, whose films are paramagnetic metals (Wang et al., arXiv:2504.07369, 2025)."], "caution": "Some of these results are doubtful; see the notes after them.", "values": {"magnetic_order": "ferromagnetic", "kind_of_order_is_decided_in_this_method": false, "net_moment_μB_per_formula_unit": 1.0, "magnetisation_T": 0.087, "site_moments_μB": {"Cu": 0.75, "O2": 0.05, "O4": 0.04}, "list_of_orders": [{"order": "spins opposed in none of the Cu–Cu pairs at 4.82 Å, all at 6.97 Å and all at 7.07 Å", "energy_meV_per_magnetic_atom": -0.1}, {"order": "parallel spins", "energy_meV_per_magnetic_atom": 0}, {"order": "spins opposed in half of the Cu–Cu pairs at 4.82 Å, half at 6.97 Å and none at 7.07 Å", "energy_meV_per_magnetic_atom": 0.0}, {"order": "spins opposed in half of the Cu–Cu pairs at 4.82 Å, none at 6.97 Å and half at 7.07 Å", "energy_meV_per_magnetic_atom": 0.1}, {"order": "spins opposed in all of the Cu–Cu pairs at 4.82 Å, none at 6.97 Å and all at 7.07 Å", "energy_meV_per_magnetic_atom": 0.2}]}, "structure": {"cell": {"a": 12.959, "b": 5.145, "c": 8.156, "beta": 99.4}, "sites": [["Cu", "4c", 0.25, 0.25, 0], ["Pd", "4a", 0, 0, 0], ["P", "8f", 0.1114, 0.3716, 0.2657], ["O", "4e", 0, 0.5137, 0.25], ["O", "8f", 0.1126, 0.265, 0.0872], ["O", "8f", 0.1154, 0.159, 0.3957], ["O", "8f", 0.1941, 0.4238, 0.8006]], "relaxed_in": "r²SCAN+U (U = 3 eV on Cu)", "starting_structure": "a guess, made by putting other elements into another crystal's structure, and relaxing or resizing it with learned potentials"}, "ground_state": {"method": "r²SCAN+U", "program": "dft", "energy_above_hull_meV_per_atom": 0}, "notes_on_the_results": {"notes": ["By their coarse meshes of k-points, the list's energies can be several meV off.", "The lowest orders that were compared lie within 1 meV per magnetic atom of each other, so in this method the crystal would order only below about 10 K, if at all, unless other pairs of spins couple more strongly.", "The magnetic order is undecided, since the lowest states are too close to rank with confidence. One of them has opposed spins and no net moment, and the values are for another.", "This is the lowest state found from ten collinear starts. The list's distances and energies, per Cu, are from rougher runs with fewer k-points, on the structure relaxed from parallel spins. With the full k-points, and relaxed only where that promised a gain, the best other state lies within 0.1 meV per Cu of it. The gap depends on the order: in r²SCAN+U and on the same k-points, another state, with opposed spins and no net moment, has a gap that is 0.16 eV wider. The list leaves out further states, from +0.3 up.", "The electrons with a U may settle in several states, and this is the lowest that a search found in this cell."]}}